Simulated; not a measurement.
{"material": "amorphous Hf₅₃Zr₄₇ oxynitride with 25% N", "nominal_atomic_percent": {"Hf": 19.08, "N": 16.0, "O": 48.0, "Zr": 16.92}, "how_its_cells_were_made": "The learned potential PET-MAD-S 1.6 cooled 6 melts of about 100 atoms (starting temperature 4300 to 4500 K) at 95 to 290 K/ps, with its pressure corrected to DFT's, to 45% of their starting temperature, and then to 300 K in a few ps. VASP, in r²SCAN+rVV10 without spin, then relaxed each glass's atoms and volume at 0 K. Springs kept the hot anions from pairing. So fast a quench leaves more disorder than a real glass has, and the composition may really crystallise or unmix.", "cell": "Number 6 of 6. One cell's values scatter about the glass's.", "atoms_in_the_cell": {"Hf": 19, "N": 16, "O": 48, "Zr": 17}, "structure": {"method": "A learned potential's quench, last relaxed in r²SCAN+rVV10 by our DFT code.", "cubic_cell_side_angstrom": 10.892, "positions_angstrom": {"Hf": [[6.56, 0.19, 1.0], [2.59, 3.74, 6.57], [8.14, 4.13, 5.98], [0.05, 1.03, 7.4], [3.75, 8.58, 1.26], [6.02, 7.32, 6.17], [2.23, 1.04, 4.42], [0.16, 3.98, 8.83], [6.02, 6.63, 10.76], [0.55, 3.81, 1.86], [0.34, 9.41, 4.57], [10.09, 2.1, 3.99], [6.39, 2.54, 4.0], [6.02, 3.27, 0.11], [0.25, 5.53, 5.18], [5.83, 9.39, 8.78], [3.59, 6.85, 8.82], [0.63, 7.25, 9.18], [2.58, 9.78, 7.0]], "N": [[4.95, 8.57, 3.03], [6.22, 3.16, 6.09], [7.83, 7.24, 9.84], [10.32, 2.15, 1.88], [7.17, 10.3, 10.06], [2.44, 9.6, 4.71], [4.82, 5.11, 9.87], [8.03, 9.97, 1.79], [4.81, 8.23, 10.31], [0.45, 0.31, 3.51], [6.34, 0.47, 5.0], [8.24, 3.04, 4.12], [10.46, 7.85, 10.89], [6.98, 5.65, 7.0], [2.2, 8.11, 8.11], [7.58, 7.12, 1.77]], "O": [[9.26, 10.81, 8.0], [7.29, 4.8, 0.41], [1.83, 5.53, 9.14], [2.57, 7.45, 2.74], [4.27, 10.65, 8.33], [4.38, 8.69, 5.99], [0.91, 7.4, 5.03], [4.59, 10.49, 1.01], [4.76, 6.38, 4.8], [0.11, 3.91, 3.94], [9.21, 4.26, 7.67], [5.55, 4.38, 3.36], [4.68, 6.38, 1.44], [5.84, 1.91, 2.02], [3.58, 0.52, 5.99], [10.05, 2.19, 8.95], [9.21, 5.67, 5.27], [2.24, 2.52, 2.73], [0.57, 10.19, 6.41], [4.64, 1.77, 10.42], [1.77, 9.43, 1.31], [10.4, 8.32, 2.91], [2.39, 5.2, 4.87], [5.29, 7.47, 8.04], [6.81, 0.62, 7.77], [9.12, 9.56, 4.88], [4.06, 2.69, 7.79], [9.99, 10.76, 10.76], [2.19, 5.1, 2.06], [1.19, 3.81, 10.81], [6.71, 3.05, 9.05], [7.54, 1.83, 0.22], [7.11, 7.64, 4.49], [3.57, 2.88, 4.95], [1.66, 0.12, 8.41], [1.09, 2.09, 5.78], [10.5, 5.64, 1.75], [10.2, 7.41, 7.73], [10.03, 5.53, 9.69], [7.08, 8.93, 7.07], [2.1, 1.14, 0.19], [3.85, 0.61, 3.27], [3.79, 5.27, 7.27], [2.42, 7.07, 0.04], [0.76, 4.69, 6.91], [1.65, 2.68, 8.24], [9.44, 1.37, 5.91], [4.11, 3.59, 1.22]], "Zr": [[8.92, 6.04, 0.56], [0.39, 0.43, 1.28], [0.84, 7.54, 1.58], [5.33, 1.39, 6.69], [8.77, 9.18, 10.85], [8.66, 6.3, 8.18], [5.56, 4.33, 7.86], [2.97, 7.51, 4.64], [8.15, 1.28, 9.26], [3.03, 1.36, 9.18], [4.72, 10.05, 4.39], [8.1, 10.62, 6.27], [3.51, 4.21, 3.4], [2.92, 5.0, 0.16], [8.39, 8.55, 3.17], [5.91, 6.61, 3.05], [3.71, 1.5, 1.44]]}}, "density": {"method": "The volume that VASP's r²SCAN+rVV10 gave after the learned potential's quench.", "known_error": "It was 4% from the measured density (root mean square) in 45 oxide glasses and dense films.", "g_per_cm3": 7.63}, "thermal_conductivity": {"method": "Calculated by the harmonic theory of Allen and Feldman, in r²SCAN+rVV10 without spin, by our plane-wave PAW DFT code. That relaxed the cell's atoms again at its volume, to 0.003 eV/Å, and found its force constants by perturbation theory, at 500 eV and Γ. They were interpolated to 4×4×4 wavevectors, with the long-ranged forces of the Born charges. A mode's diffusivity sums its couplings to the others by the heat flux, and we gave that sum's delta function a Gaussian's standard deviation of 1.1 meV, which is four spacings of the lower half of the modes. The modes have Bose–Einstein statistics, and the structure is frozen at every temperature. Anharmonicity, the long free paths of sound waves, any electrons' heat and a film's interfaces are left out.", "known_error": "It usually reads low, and it failed its check on films. For about 55 bulk oxide glasses at room temperature, it gave a median 0.8 of the measured value, and 0.65 to 1.1 for eight in ten. About a quarter of those were measured as diffusivities, which we multiplied by our own heat capacities. For 19 oxide and nitride films the median was 0.8 too, but that range was 0.5 to 1.6, and it predicted the changes between one laboratory's films no better than assuming none. In–Zn and In–Ga–Zn oxides read 0.45 to 0.75, and no oxide of Hf or Zr could be checked. Other temperatures are nearly unchecked, and the cold values can be much lower still, as Si₃N₄'s was at 100 K.", "at_300_k_w_per_m_k": 0.849, "along_x_y_and_z_at_300_k_w_per_m_k": [0.887, 0.815, 0.844], "by_temperature_w_per_m_k": {"100 K": 0.415, "150 K": 0.576, "200 K": 0.698, "250 K": 0.786, "300 K": 0.849, "400 K": 0.928, "500 K": 0.971, "600 K": 0.998}}, "dielectric_response": {"method": "Perturbation theory in r²SCAN+rVV10 by our DFT code, on a shifted 2×2×2 mesh, with the ions' part from the harmonic modes at Γ. One soft mode can dominate that part in a cell.", "known_error": "These weren't themselves checked against measurements. In 356 oxide cells both constants were a median 2% above those of a method in VASP, whose static constant erred by about 25% against measured oxides. That one was 1.6 to 1.8 times too high for five of nine films with much La or Zr, and only 0.4 to 0.6 of the four highest measured constants, those of Nb₂O₅, SrTa₂O₆, LaLuO₃ and a bismuth borate.", "electronic_dielectric_constant": 5.33, "static_dielectric_constant": 25.1, "mean_born_charges_e": {"Hf": 4.93, "N": -3.27, "O": -2.66, "Zr": 5.07}}, "notes_on_the_results": {"remarks": ["2 of the 6 melts showed Bragg peaks at first, and ended amorphous only when cooled again, faster."]}, "run_times": ["r²SCAN+rVV10 relaxation, perturbation theory with a field and Allen–Feldman sums in our DFT code (100 atoms): 667 s on 16 vCPUs (AMD EPYC)."]}